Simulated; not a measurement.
{"formula": "CoRh5Ga4", "space_group": "P4/mmm", "property": "altermagnetism and spin splitting", "method": {"name": "r²SCAN", "program": "dft", "known_error": "Its classing of a given order agreed with a second analysis for all 137 antiferromagnets in our tests, so it is as sure as the calculated order and structure."}, "notes": ["These values belong to the calculated collinear order, which may well not be the real one, and another order would have others.", "In the calculated order, spins are opposed in all of the Co–Co pairs at 3.00 Å and in none at 4.24 Å. The real crystal's pattern can be another.", "The remaining notes are on the crystal's structure and ground state.", "r²SCAN puts the magnetic metals Cr, Fe and Co too low in energy beside many of their compounds, so one that has been made can seem unstable, most of all where that element is among its competing phases.", "r²SCAN can give a metal moments that are too large, or that the real one lacks, and can choose the wrong order."], "caution": "The crystal's structure or ground state is in some doubt; see the notes after the results.", "structure": {"cell": {"a": 2.998, "c": 14.923}, "sites": [["Co", "1a", 0, 0, 0], ["Rh", "1d", 0.5, 0.5, 0.5], ["Rh", "2h", 0.5, 0.5, 0.101], ["Rh", "2h", 0.5, 0.5, 0.3005], ["Ga", "2g", 0, 0, 0.1947], ["Ga", "2g", 0, 0, 0.3987]], "relaxed_in": "r²SCAN", "starting_structure": "a calculated one from the Alexandria database"}, "values": {"is_altermagnet": false, "largest_spin_moment_within_a_sphere_μB": 2.29}, "ground_state": {"method": "r²SCAN", "program": "dft", "energy_above_hull_meV_per_atom": 35, "magnetic_order": "antiferromagnetic", "kind_of_order_is_decided_in_this_method": false}, "notes_on_the_results": {"notes": ["It isn't an altermagnet, since a translation takes one spin's atoms to the other's, which makes the two spins' bands the same at every k-point. None of the orders that were searched is one.", "The remaining notes are on the crystal's structure and ground state.", "The magnetic order is undecided, since the lowest states are too close to rank with confidence."]}}